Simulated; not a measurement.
{"series": "On α-cristobalite SiO₂(101) with 4.9 F per nm², a reagent hands one Br to one Si atom, and leaves with one of the surface's halogen atoms", "what_changes": "the reagent", "about": "These values are gathered from the members' own records, and the series may have further members that aren't given here. A pair of members is compared in the methods that have both. The methods disagree on it if two put it in opposite orders, each by more than any stated margin, and it's otherwise too close to tell if one is within that margin. Signs are counted likewise. A percentage is null where the mean size is within the margin. Agreement between methods doesn't show that they're right.", "quantities": [{"quantity": "the barrier from the lowest earlier minimum on the surface to the saddle, in eV", "methods_and_checks": [{"for": ["BBr₃", "HBr", "SiBr(CH₃)₃"], "about": "A model of a step in thermal atomic layer etching. Materials and reagents are varied systematically, so this pair needn't be a known or workable etch. A star marks what is bound to the surface. Each gas is the one written molecule, though some would condense or form dimers, as those of Al and Ga do strongly. Plane-wave PAW DFT on slabs in the DFT code, with no zero-point terms. A learned potential proposed the structures, r²SCAN+rVV10 converged them, and any other method is a single point on those. This sort missed our check against the temperatures at which chlorosilanes begin to exchange Cl for F on fluoride powders, which tests only an order. Over 14 cases, the path's highest point over the free reagent in r²SCAN+rVV10 put 16 of 22 like pairs (73%) in the measured order, where the mark was 75% and chance gives 50%. No other reagent or sort of surface was tested. Si(CH₃)₄, which doesn't react, lay above SiCl₄ on 5 of the 5 fluorides that have both values, where the mark was 5 of 6. No single step's measured barrier was found. RPBE has no dispersion term, so can put a state that dispersion binds, as it does a large adsorbed molecule, far too high. The methods' agreement is therefore also counted without it. A value “on a cluster” is a hybrid's on the slab, corrected to the named method on a cluster that is cut from it, and so isn't independent of that hybrid's. A search with twice the effort and another seed led DFT to a highest saddle or a product over 0.1 eV lower in 8 of 28 repeated cases (by up to 1.19 eV), and to another sort of outcome in 3. On bare oxides alone, it found a lower one in 4 of 7. "}, {"for": ["TiBr₄"], "about": "A model of a step in thermal atomic layer etching. Materials and reagents are varied systematically, so this pair needn't be a known or workable etch. A star marks what is bound to the surface. Each gas is the one written molecule, though some would condense or form dimers, as those of Al and Ga do strongly. Plane-wave PAW DFT on slabs in the DFT code, with no zero-point terms. A learned potential proposed the structures, r²SCAN+rVV10 converged them, and any other method is a single point on those. This sort missed our check against the temperatures at which chlorosilanes begin to exchange Cl for F on fluoride powders, which tests only an order. Over 14 cases, the path's highest point over the free reagent in r²SCAN+rVV10 put 16 of 22 like pairs (73%) in the measured order, where the mark was 75% and chance gives 50%. No other reagent or sort of surface was tested. Si(CH₃)₄, which doesn't react, lay above SiCl₄ on 5 of the 5 fluorides that have both values, where the mark was 5 of 6. No single step's measured barrier was found. RPBE has no dispersion term, so can put a state that dispersion binds, as it does a large adsorbed molecule, far too high. The methods' agreement is therefore also counted without it. A search with twice the effort and another seed led DFT to a highest saddle or a product over 0.1 eV lower in 8 of 28 repeated cases (by up to 1.19 eV), and to another sort of outcome in 3. On bare oxides alone, it found a lower one in 4 of 7. "}], "members": [{"member": "BBr₃", "note": "F* + BBr₃ → Br* + BFBr₂. B goes to a terminal F of the same Si atom.", "r²SCAN+rVV10": 1.43, "CCSD(T) on a cluster": 1.59, "HSE06-D3(BJ)": 1.41, "rev-vdW-DF2": 1.36, "RPBE": 1.54, "ωB97M-V": 1.42}, {"member": "HBr", "note": "F* + HBr → Br* + HF. H goes to a terminal F of the same Si atom.", "r²SCAN+rVV10": 1.81, "CCSD(T) on a cluster": 2.12, "HSE06-D3(BJ)": 1.85, "rev-vdW-DF2": 1.71, "RPBE": 1.8, "ωB97M-V": 1.95}, {"member": "SiBr(CH₃)₃", "note": "F* + SiBr(CH₃)₃ → Br* + SiF(CH₃)₃. Si goes to a terminal F of the same Si atom.", "r²SCAN+rVV10": 1.91, "CCSD(T) on a cluster": 2.07, "HSE06-D3(BJ)": 1.96, "rev-vdW-DF2": 1.84, "RPBE": 2.08, "ωB97M-V": 1.88}, {"member": "TiBr₄", "note": "F* + TiBr₄ → Br* + TiFBr₃. Ti goes to a terminal F of the same Si atom.", "r²SCAN+rVV10": 1.32, "HSE06-D3(BJ)": 1.33, "rev-vdW-DF2": 1.31, "RPBE": 1.65, "ωB97M-V": 1.33}], "agreement": {"margin": 0.03, "all methods but CCSD(T) on a cluster and RPBE": {"on_each_member's_sign": {"agree": 4, "disagree": 0}, "on_each_pair's_order": {"agree": 5, "disagree": 1}}, "all methods": {"on_each_member's_sign": {"agree": 4, "disagree": 0}, "on_each_pair's_order": {"agree": 4, "disagree": 2}}, "HSE06-D3(BJ) against r²SCAN+rVV10": {"on_each_member's_sign": {"agree": 4, "disagree": 0}, "on_each_pair's_order": {"agree": 6, "disagree": 0}, "mean_difference": 0.02, "mean_absolute_difference_as_percent_of_the_mean_size": 1.9, "mean_absolute_difference_in_changes_between_members_as_percent_of_their_mean_size": 11.2}, "rev-vdW-DF2 against r²SCAN+rVV10": {"on_each_member's_sign": {"agree": 4, "disagree": 0}, "on_each_pair's_order": {"agree": 6, "disagree": 0}, "mean_difference": -0.0625, "mean_absolute_difference_as_percent_of_the_mean_size": 3.9, "mean_absolute_difference_in_changes_between_members_as_percent_of_their_mean_size": 12.6}, "ωB97M-V against r²SCAN+rVV10": {"on_each_member's_sign": {"agree": 4, "disagree": 0}, "on_each_pair's_order": {"agree": 5, "disagree": 1}, "mean_difference": 0.0275, "mean_absolute_difference_as_percent_of_the_mean_size": 2.9, "mean_absolute_difference_in_changes_between_members_as_percent_of_their_mean_size": 24.7}, "RPBE against r²SCAN+rVV10": {"on_each_member's_sign": {"agree": 4, "disagree": 0}, "on_each_pair's_order": {"agree": 5, "disagree": 1}, "mean_difference": 0.15, "mean_absolute_difference_as_percent_of_the_mean_size": 9.6, "mean_absolute_difference_in_changes_between_members_as_percent_of_their_mean_size": 50.2}, "CCSD(T) on a cluster against r²SCAN+rVV10": {"on_each_member's_sign": {"agree": 3, "disagree": 0}, "on_each_pair's_order": {"agree": 2, "disagree": 1}, "mean_difference": 0.21, "mean_absolute_difference_as_percent_of_the_mean_size": 12.2, "mean_absolute_difference_in_changes_between_members_as_percent_of_their_mean_size": 31.3}}}, {"quantity": "the largest rise on the whole way from the reactants to the products, any desorption included, in eV", "methods_and_checks": [{"for": ["BBr₃", "HBr", "SiBr(CH₃)₃"], "about": "A model of a step in thermal atomic layer etching. Materials and reagents are varied systematically, so this pair needn't be a known or workable etch. A star marks what is bound to the surface. Each gas is the one written molecule, though some would condense or form dimers, as those of Al and Ga do strongly. Plane-wave PAW DFT on slabs in the DFT code, with no zero-point terms. A learned potential proposed the structures, r²SCAN+rVV10 converged them, and any other method is a single point on those. This sort missed our check against the temperatures at which chlorosilanes begin to exchange Cl for F on fluoride powders, which tests only an order. Over 14 cases, the path's highest point over the free reagent in r²SCAN+rVV10 put 16 of 22 like pairs (73%) in the measured order, where the mark was 75% and chance gives 50%. No other reagent or sort of surface was tested. Si(CH₃)₄, which doesn't react, lay above SiCl₄ on 5 of the 5 fluorides that have both values, where the mark was 5 of 6. No single step's measured barrier was found. RPBE has no dispersion term, so can put a state that dispersion binds, as it does a large adsorbed molecule, far too high. The methods' agreement is therefore also counted without it. A value “on a cluster” is a hybrid's on the slab, corrected to the named method on a cluster that is cut from it, and so isn't independent of that hybrid's. A search with twice the effort and another seed led DFT to a highest saddle or a product over 0.1 eV lower in 8 of 28 repeated cases (by up to 1.19 eV), and to another sort of outcome in 3. On bare oxides alone, it found a lower one in 4 of 7. "}, {"for": ["TiBr₄"], "about": "A model of a step in thermal atomic layer etching. Materials and reagents are varied systematically, so this pair needn't be a known or workable etch. A star marks what is bound to the surface. Each gas is the one written molecule, though some would condense or form dimers, as those of Al and Ga do strongly. Plane-wave PAW DFT on slabs in the DFT code, with no zero-point terms. A learned potential proposed the structures, r²SCAN+rVV10 converged them, and any other method is a single point on those. This sort missed our check against the temperatures at which chlorosilanes begin to exchange Cl for F on fluoride powders, which tests only an order. Over 14 cases, the path's highest point over the free reagent in r²SCAN+rVV10 put 16 of 22 like pairs (73%) in the measured order, where the mark was 75% and chance gives 50%. No other reagent or sort of surface was tested. Si(CH₃)₄, which doesn't react, lay above SiCl₄ on 5 of the 5 fluorides that have both values, where the mark was 5 of 6. No single step's measured barrier was found. RPBE has no dispersion term, so can put a state that dispersion binds, as it does a large adsorbed molecule, far too high. The methods' agreement is therefore also counted without it. A search with twice the effort and another seed led DFT to a highest saddle or a product over 0.1 eV lower in 8 of 28 repeated cases (by up to 1.19 eV), and to another sort of outcome in 3. On bare oxides alone, it found a lower one in 4 of 7. "}], "members": [{"member": "BBr₃", "note": "F* + BBr₃ → Br* + BFBr₂. B goes to a terminal F of the same Si atom.", "r²SCAN+rVV10": 1.43, "CCSD(T) on a cluster": 1.59, "HSE06-D3(BJ)": 1.41, "rev-vdW-DF2": 1.36, "RPBE": 1.81, "ωB97M-V": 1.42}, {"member": "HBr", "note": "F* + HBr → Br* + HF. H goes to a terminal F of the same Si atom.", "r²SCAN+rVV10": 1.81, "CCSD(T) on a cluster": 2.12, "HSE06-D3(BJ)": 1.85, "rev-vdW-DF2": 1.71, "RPBE": 1.9, "ωB97M-V": 1.95}, {"member": "SiBr(CH₃)₃", "note": "F* + SiBr(CH₃)₃ → Br* + SiF(CH₃)₃. Si goes to a terminal F of the same Si atom.", "r²SCAN+rVV10": 1.91, "CCSD(T) on a cluster": 2.07, "HSE06-D3(BJ)": 1.96, "rev-vdW-DF2": 1.84, "RPBE": 2.34, "ωB97M-V": 1.88}, {"member": "TiBr₄", "note": "F* + TiBr₄ → Br* + TiFBr₃. Ti goes to a terminal F of the same Si atom.", "r²SCAN+rVV10": 1.32, "HSE06-D3(BJ)": 1.33, "rev-vdW-DF2": 1.31, "RPBE": 1.89, "ωB97M-V": 1.33}], "agreement": {"margin": 0.03, "all methods but CCSD(T) on a cluster and RPBE": {"on_each_member's_sign": {"agree": 4, "disagree": 0}, "on_each_pair's_order": {"agree": 5, "disagree": 1}}, "all methods": {"on_each_member's_sign": {"agree": 4, "disagree": 0}, "on_each_pair's_order": {"agree": 3, "disagree": 2, "too_close_to_tell": 1}}, "HSE06-D3(BJ) against r²SCAN+rVV10": {"on_each_member's_sign": {"agree": 4, "disagree": 0}, "on_each_pair's_order": {"agree": 6, "disagree": 0}, "mean_difference": 0.02, "mean_absolute_difference_as_percent_of_the_mean_size": 1.9, "mean_absolute_difference_in_changes_between_members_as_percent_of_their_mean_size": 11.2}, "rev-vdW-DF2 against r²SCAN+rVV10": {"on_each_member's_sign": {"agree": 4, "disagree": 0}, "on_each_pair's_order": {"agree": 6, "disagree": 0}, "mean_difference": -0.0625, "mean_absolute_difference_as_percent_of_the_mean_size": 3.9, "mean_absolute_difference_in_changes_between_members_as_percent_of_their_mean_size": 12.6}, "ωB97M-V against r²SCAN+rVV10": {"on_each_member's_sign": {"agree": 4, "disagree": 0}, "on_each_pair's_order": {"agree": 5, "disagree": 1}, "mean_difference": 0.0275, "mean_absolute_difference_as_percent_of_the_mean_size": 2.9, "mean_absolute_difference_in_changes_between_members_as_percent_of_their_mean_size": 24.7}, "RPBE against r²SCAN+rVV10": {"on_each_member's_sign": {"agree": 4, "disagree": 0}, "on_each_pair's_order": {"agree": 4, "disagree": 1, "too_close_to_tell": 1}, "mean_difference": 0.367, "mean_absolute_difference_as_percent_of_the_mean_size": 22.7, "mean_absolute_difference_in_changes_between_members_as_percent_of_their_mean_size": 69.3}, "CCSD(T) on a cluster against r²SCAN+rVV10": {"on_each_member's_sign": {"agree": 3, "disagree": 0}, "on_each_pair's_order": {"agree": 2, "disagree": 1}, "mean_difference": 0.21, "mean_absolute_difference_as_percent_of_the_mean_size": 12.2, "mean_absolute_difference_in_changes_between_members_as_percent_of_their_mean_size": 31.3}}}, {"quantity": "the saddle's energy from the gas, in eV", "methods_and_checks": [{"for": ["BBr₃", "HBr", "SiBr(CH₃)₃"], "about": "A model of a step in thermal atomic layer etching. Materials and reagents are varied systematically, so this pair needn't be a known or workable etch. A star marks what is bound to the surface. Each gas is the one written molecule, though some would condense or form dimers, as those of Al and Ga do strongly. Plane-wave PAW DFT on slabs in the DFT code, with no zero-point terms. A learned potential proposed the structures, r²SCAN+rVV10 converged them, and any other method is a single point on those. This sort missed our check against the temperatures at which chlorosilanes begin to exchange Cl for F on fluoride powders, which tests only an order. Over 14 cases, the path's highest point over the free reagent in r²SCAN+rVV10 put 16 of 22 like pairs (73%) in the measured order, where the mark was 75% and chance gives 50%. No other reagent or sort of surface was tested. Si(CH₃)₄, which doesn't react, lay above SiCl₄ on 5 of the 5 fluorides that have both values, where the mark was 5 of 6. No single step's measured barrier was found. RPBE has no dispersion term, so can put a state that dispersion binds, as it does a large adsorbed molecule, far too high. The methods' agreement is therefore also counted without it. A value “on a cluster” is a hybrid's on the slab, corrected to the named method on a cluster that is cut from it, and so isn't independent of that hybrid's. A search with twice the effort and another seed led DFT to a highest saddle or a product over 0.1 eV lower in 8 of 28 repeated cases (by up to 1.19 eV), and to another sort of outcome in 3. On bare oxides alone, it found a lower one in 4 of 7. "}, {"for": ["TiBr₄"], "about": "A model of a step in thermal atomic layer etching. Materials and reagents are varied systematically, so this pair needn't be a known or workable etch. A star marks what is bound to the surface. Each gas is the one written molecule, though some would condense or form dimers, as those of Al and Ga do strongly. Plane-wave PAW DFT on slabs in the DFT code, with no zero-point terms. A learned potential proposed the structures, r²SCAN+rVV10 converged them, and any other method is a single point on those. This sort missed our check against the temperatures at which chlorosilanes begin to exchange Cl for F on fluoride powders, which tests only an order. Over 14 cases, the path's highest point over the free reagent in r²SCAN+rVV10 put 16 of 22 like pairs (73%) in the measured order, where the mark was 75% and chance gives 50%. No other reagent or sort of surface was tested. Si(CH₃)₄, which doesn't react, lay above SiCl₄ on 5 of the 5 fluorides that have both values, where the mark was 5 of 6. No single step's measured barrier was found. RPBE has no dispersion term, so can put a state that dispersion binds, as it does a large adsorbed molecule, far too high. The methods' agreement is therefore also counted without it. A search with twice the effort and another seed led DFT to a highest saddle or a product over 0.1 eV lower in 8 of 28 repeated cases (by up to 1.19 eV), and to another sort of outcome in 3. On bare oxides alone, it found a lower one in 4 of 7. "}], "members": [{"member": "BBr₃", "note": "F* + BBr₃ → Br* + BFBr₂. B goes to a terminal F of the same Si atom.", "r²SCAN+rVV10": 1.05, "CCSD(T) on a cluster": 1.21, "HSE06-D3(BJ)": 0.98, "rev-vdW-DF2": 1.07, "RPBE": 1.81, "ωB97M-V": 1.02}, {"member": "HBr", "note": "F* + HBr → Br* + HF. H goes to a terminal F of the same Si atom.", "r²SCAN+rVV10": 1.58, "CCSD(T) on a cluster": 1.9, "HSE06-D3(BJ)": 1.6, "rev-vdW-DF2": 1.53, "RPBE": 1.9, "ωB97M-V": 1.72}, {"member": "SiBr(CH₃)₃", "note": "F* + SiBr(CH₃)₃ → Br* + SiF(CH₃)₃. Si goes to a terminal F of the same Si atom.", "r²SCAN+rVV10": 1.47, "CCSD(T) on a cluster": 1.62, "HSE06-D3(BJ)": 1.46, "rev-vdW-DF2": 1.47, "RPBE": 2.34, "ωB97M-V": 1.41}, {"member": "TiBr₄", "note": "F* + TiBr₄ → Br* + TiFBr₃. Ti goes to a terminal F of the same Si atom.", "r²SCAN+rVV10": 0.94, "HSE06-D3(BJ)": 0.83, "rev-vdW-DF2": 1.01, "RPBE": 1.89, "ωB97M-V": 0.93}], "agreement": {"margin": 0.03, "all methods but CCSD(T) on a cluster and RPBE": {"on_each_member's_sign": {"agree": 4, "disagree": 0}, "on_each_pair's_order": {"agree": 6, "disagree": 0}}, "all methods": {"on_each_member's_sign": {"agree": 4, "disagree": 0}, "on_each_pair's_order": {"agree": 3, "disagree": 2, "too_close_to_tell": 1}}, "HSE06-D3(BJ) against r²SCAN+rVV10": {"on_each_member's_sign": {"agree": 4, "disagree": 0}, "on_each_pair's_order": {"agree": 6, "disagree": 0}, "mean_difference": -0.0425, "mean_absolute_difference_as_percent_of_the_mean_size": 4.2, "mean_absolute_difference_in_changes_between_members_as_percent_of_their_mean_size": 19.2}, "rev-vdW-DF2 against r²SCAN+rVV10": {"on_each_member's_sign": {"agree": 4, "disagree": 0}, "on_each_pair's_order": {"agree": 6, "disagree": 0}, "mean_difference": 0.01, "mean_absolute_difference_as_percent_of_the_mean_size": 2.8, "mean_absolute_difference_in_changes_between_members_as_percent_of_their_mean_size": 16.2}, "ωB97M-V against r²SCAN+rVV10": {"on_each_member's_sign": {"agree": 4, "disagree": 0}, "on_each_pair's_order": {"agree": 6, "disagree": 0}, "mean_difference": 0.01, "mean_absolute_difference_as_percent_of_the_mean_size": 4.8, "mean_absolute_difference_in_changes_between_members_as_percent_of_their_mean_size": 26.5}, "RPBE against r²SCAN+rVV10": {"on_each_member's_sign": {"agree": 4, "disagree": 0}, "on_each_pair's_order": {"agree": 3, "disagree": 2, "too_close_to_tell": 1}, "mean_difference": 0.725, "mean_absolute_difference_as_percent_of_the_mean_size": 57.5, "mean_absolute_difference_in_changes_between_members_as_percent_of_their_mean_size": 85.5}, "CCSD(T) on a cluster against r²SCAN+rVV10": {"on_each_member's_sign": {"agree": 3, "disagree": 0}, "on_each_pair's_order": {"agree": 3, "disagree": 0}, "mean_difference": 0.21, "mean_absolute_difference_as_percent_of_the_mean_size": 15.4, "mean_absolute_difference_in_changes_between_members_as_percent_of_their_mean_size": 32.1}}}, {"quantity": "the adsorption energy, in eV", "methods_and_checks": [{"for": ["BBr₃", "HBr", "SiBr(CH₃)₃"], "about": "A model of a step in thermal atomic layer etching. Materials and reagents are varied systematically, so this pair needn't be a known or workable etch. A star marks what is bound to the surface. Each gas is the one written molecule, though some would condense or form dimers, as those of Al and Ga do strongly. Plane-wave PAW DFT on slabs in the DFT code, with no zero-point terms. A learned potential proposed the structures, r²SCAN+rVV10 converged them, and any other method is a single point on those. This sort missed our check against the temperatures at which chlorosilanes begin to exchange Cl for F on fluoride powders, which tests only an order. Over 14 cases, the path's highest point over the free reagent in r²SCAN+rVV10 put 16 of 22 like pairs (73%) in the measured order, where the mark was 75% and chance gives 50%. No other reagent or sort of surface was tested. Si(CH₃)₄, which doesn't react, lay above SiCl₄ on 5 of the 5 fluorides that have both values, where the mark was 5 of 6. No single step's measured barrier was found. RPBE has no dispersion term, so can put a state that dispersion binds, as it does a large adsorbed molecule, far too high. The methods' agreement is therefore also counted without it. A value “on a cluster” is a hybrid's on the slab, corrected to the named method on a cluster that is cut from it, and so isn't independent of that hybrid's. A search with twice the effort and another seed led DFT to a highest saddle or a product over 0.1 eV lower in 8 of 28 repeated cases (by up to 1.19 eV), and to another sort of outcome in 3. On bare oxides alone, it found a lower one in 4 of 7. "}, {"for": ["TiBr₄"], "about": "A model of a step in thermal atomic layer etching. Materials and reagents are varied systematically, so this pair needn't be a known or workable etch. A star marks what is bound to the surface. Each gas is the one written molecule, though some would condense or form dimers, as those of Al and Ga do strongly. Plane-wave PAW DFT on slabs in the DFT code, with no zero-point terms. A learned potential proposed the structures, r²SCAN+rVV10 converged them, and any other method is a single point on those. This sort missed our check against the temperatures at which chlorosilanes begin to exchange Cl for F on fluoride powders, which tests only an order. Over 14 cases, the path's highest point over the free reagent in r²SCAN+rVV10 put 16 of 22 like pairs (73%) in the measured order, where the mark was 75% and chance gives 50%. No other reagent or sort of surface was tested. Si(CH₃)₄, which doesn't react, lay above SiCl₄ on 5 of the 5 fluorides that have both values, where the mark was 5 of 6. No single step's measured barrier was found. RPBE has no dispersion term, so can put a state that dispersion binds, as it does a large adsorbed molecule, far too high. The methods' agreement is therefore also counted without it. A search with twice the effort and another seed led DFT to a highest saddle or a product over 0.1 eV lower in 8 of 28 repeated cases (by up to 1.19 eV), and to another sort of outcome in 3. On bare oxides alone, it found a lower one in 4 of 7. "}], "members": [{"member": "BBr₃", "note": "F* + BBr₃ → Br* + BFBr₂.", "r²SCAN+rVV10": -0.38, "CCSD(T) on a cluster": -0.39, "HSE06-D3(BJ)": -0.44, "rev-vdW-DF2": -0.29, "RPBE": 0.27, "ωB97M-V": -0.4}, {"member": "HBr", "note": "F* + HBr → Br* + HF.", "r²SCAN+rVV10": -0.23, "CCSD(T) on a cluster": -0.22, "HSE06-D3(BJ)": -0.25, "rev-vdW-DF2": -0.18, "RPBE": 0.1, "ωB97M-V": -0.23}, {"member": "SiBr(CH₃)₃", "note": "F* + SiBr(CH₃)₃ → Br* + SiF(CH₃)₃.", "r²SCAN+rVV10": -0.44, "CCSD(T) on a cluster": -0.45, "HSE06-D3(BJ)": -0.5, "rev-vdW-DF2": -0.37, "RPBE": 0.26, "ωB97M-V": -0.47}, {"member": "TiBr₄", "note": "F* + TiBr₄ → Br* + TiFBr₃.", "r²SCAN+rVV10": -0.38, "HSE06-D3(BJ)": -0.5, "rev-vdW-DF2": -0.3, "RPBE": 0.24, "ωB97M-V": -0.4}], "agreement": {"margin": 0.03, "all methods but CCSD(T) on a cluster and RPBE": {"on_each_member's_sign": {"agree": 4, "disagree": 0}, "on_each_pair's_order": {"agree": 4, "disagree": 0, "too_close_to_tell": 2}}, "all methods": {"on_each_member's_sign": {"agree": 0, "disagree": 4}, "on_each_pair's_order": {"agree": 0, "disagree": 3, "too_close_to_tell": 3}}, "HSE06-D3(BJ) against r²SCAN+rVV10": {"on_each_member's_sign": {"agree": 4, "disagree": 0}, "on_each_pair's_order": {"agree": 4, "disagree": 0, "too_close_to_tell": 2}, "mean_difference": -0.065, "mean_absolute_difference_as_percent_of_the_mean_size": 18.2, "mean_absolute_difference_in_changes_between_members_as_percent_of_their_mean_size": 47.6}, "rev-vdW-DF2 against r²SCAN+rVV10": {"on_each_member's_sign": {"agree": 4, "disagree": 0}, "on_each_pair's_order": {"agree": 5, "disagree": 0, "too_close_to_tell": 1}, "mean_difference": 0.0725, "mean_absolute_difference_as_percent_of_the_mean_size": 20.3, "mean_absolute_difference_in_changes_between_members_as_percent_of_their_mean_size": 20.6}, "ωB97M-V against r²SCAN+rVV10": {"on_each_member's_sign": {"agree": 4, "disagree": 0}, "on_each_pair's_order": {"agree": 5, "disagree": 0, "too_close_to_tell": 1}, "mean_difference": -0.0175, "mean_absolute_difference_as_percent_of_the_mean_size": 4.9, "mean_absolute_difference_in_changes_between_members_as_percent_of_their_mean_size": 14.3}, "RPBE against r²SCAN+rVV10": {"on_each_member's_sign": {"agree": 0, "disagree": 4}, "on_each_pair's_order": {"agree": 0, "disagree": 3, "too_close_to_tell": 3}, "mean_difference": 0.575, "mean_absolute_difference_as_percent_of_the_mean_size": 160.8, "mean_absolute_difference_in_changes_between_members_as_percent_of_their_mean_size": 181.0}, "CCSD(T) on a cluster against r²SCAN+rVV10": {"on_each_member's_sign": {"agree": 3, "disagree": 0}, "on_each_pair's_order": {"agree": 3, "disagree": 0}, "mean_difference": -0.00333, "mean_absolute_difference_as_percent_of_the_mean_size": 2.9, "mean_absolute_difference_in_changes_between_members_as_percent_of_their_mean_size": 9.5}}}, {"quantity": "the reaction energy, in eV", "methods_and_checks": [{"for": ["BBr₃", "HBr", "SiBr(CH₃)₃"], "about": "A model of a step in thermal atomic layer etching. Materials and reagents are varied systematically, so this pair needn't be a known or workable etch. A star marks what is bound to the surface. Each gas is the one written molecule, though some would condense or form dimers, as those of Al and Ga do strongly. Plane-wave PAW DFT on slabs in the DFT code, with no zero-point terms. A learned potential proposed the structures, r²SCAN+rVV10 converged them, and any other method is a single point on those. This sort missed our check against the temperatures at which chlorosilanes begin to exchange Cl for F on fluoride powders, which tests only an order. Over 14 cases, the path's highest point over the free reagent in r²SCAN+rVV10 put 16 of 22 like pairs (73%) in the measured order, where the mark was 75% and chance gives 50%. No other reagent or sort of surface was tested. Si(CH₃)₄, which doesn't react, lay above SiCl₄ on 5 of the 5 fluorides that have both values, where the mark was 5 of 6. No single step's measured barrier was found. RPBE has no dispersion term, so can put a state that dispersion binds, as it does a large adsorbed molecule, far too high. The methods' agreement is therefore also counted without it. A value “on a cluster” is a hybrid's on the slab, corrected to the named method on a cluster that is cut from it, and so isn't independent of that hybrid's. A search with twice the effort and another seed led DFT to a highest saddle or a product over 0.1 eV lower in 8 of 28 repeated cases (by up to 1.19 eV), and to another sort of outcome in 3. On bare oxides alone, it found a lower one in 4 of 7. "}, {"for": ["TiBr₄"], "about": "A model of a step in thermal atomic layer etching. Materials and reagents are varied systematically, so this pair needn't be a known or workable etch. A star marks what is bound to the surface. Each gas is the one written molecule, though some would condense or form dimers, as those of Al and Ga do strongly. Plane-wave PAW DFT on slabs in the DFT code, with no zero-point terms. A learned potential proposed the structures, r²SCAN+rVV10 converged them, and any other method is a single point on those. This sort missed our check against the temperatures at which chlorosilanes begin to exchange Cl for F on fluoride powders, which tests only an order. Over 14 cases, the path's highest point over the free reagent in r²SCAN+rVV10 put 16 of 22 like pairs (73%) in the measured order, where the mark was 75% and chance gives 50%. No other reagent or sort of surface was tested. Si(CH₃)₄, which doesn't react, lay above SiCl₄ on 5 of the 5 fluorides that have both values, where the mark was 5 of 6. No single step's measured barrier was found. RPBE has no dispersion term, so can put a state that dispersion binds, as it does a large adsorbed molecule, far too high. The methods' agreement is therefore also counted without it. A search with twice the effort and another seed led DFT to a highest saddle or a product over 0.1 eV lower in 8 of 28 repeated cases (by up to 1.19 eV), and to another sort of outcome in 3. On bare oxides alone, it found a lower one in 4 of 7. "}], "members": [{"member": "BBr₃", "note": "F* + BBr₃ → Br* + BFBr₂.", "r²SCAN+rVV10": -0.08, "CCSD(T) on a cluster": -0.03, "HSE06-D3(BJ)": -0.16, "rev-vdW-DF2": -0.09, "RPBE": -0.01, "ωB97M-V": -0.14}, {"member": "HBr", "note": "F* + HBr → Br* + HF.", "r²SCAN+rVV10": 0.61, "CCSD(T) on a cluster": 0.61, "HSE06-D3(BJ)": 0.45, "rev-vdW-DF2": 0.55, "RPBE": 0.6, "ωB97M-V": 0.57}, {"member": "SiBr(CH₃)₃", "note": "F* + SiBr(CH₃)₃ → Br* + SiF(CH₃)₃.", "r²SCAN+rVV10": 0.19, "CCSD(T) on a cluster": 0.21, "HSE06-D3(BJ)": 0.15, "rev-vdW-DF2": 0.16, "RPBE": 0.24, "ωB97M-V": 0.16}, {"member": "TiBr₄", "note": "F* + TiBr₄ → Br* + TiFBr₃.", "r²SCAN+rVV10": 0.44, "HSE06-D3(BJ)": 0.37, "rev-vdW-DF2": 0.38, "RPBE": 0.39, "ωB97M-V": 0.35}], "agreement": {"margin": 0.03, "all methods but CCSD(T) on a cluster and RPBE": {"on_each_member's_sign": {"agree": 4, "disagree": 0}, "on_each_pair's_order": {"agree": 6, "disagree": 0}}, "all methods": {"on_each_member's_sign": {"agree": 3, "disagree": 0, "too_close_to_tell": 1}, "on_each_pair's_order": {"agree": 6, "disagree": 0}}, "HSE06-D3(BJ) against r²SCAN+rVV10": {"on_each_member's_sign": {"agree": 4, "disagree": 0}, "on_each_pair's_order": {"agree": 6, "disagree": 0}, "mean_difference": -0.0875, "mean_absolute_difference_as_percent_of_the_mean_size": 26.5, "mean_absolute_difference_in_changes_between_members_as_percent_of_their_mean_size": 15.9}, "rev-vdW-DF2 against r²SCAN+rVV10": {"on_each_member's_sign": {"agree": 4, "disagree": 0}, "on_each_pair's_order": {"agree": 6, "disagree": 0}, "mean_difference": -0.04, "mean_absolute_difference_as_percent_of_the_mean_size": 12.1, "mean_absolute_difference_in_changes_between_members_as_percent_of_their_mean_size": 7.8}, "ωB97M-V against r²SCAN+rVV10": {"on_each_member's_sign": {"agree": 4, "disagree": 0}, "on_each_pair's_order": {"agree": 6, "disagree": 0}, "mean_difference": -0.055, "mean_absolute_difference_as_percent_of_the_mean_size": 16.7, "mean_absolute_difference_in_changes_between_members_as_percent_of_their_mean_size": 8.6}, "RPBE against r²SCAN+rVV10": {"on_each_member's_sign": {"agree": 3, "disagree": 0, "too_close_to_tell": 1}, "on_each_pair's_order": {"agree": 6, "disagree": 0}, "mean_difference": 0.015, "mean_absolute_difference_as_percent_of_the_mean_size": 13.6, "mean_absolute_difference_in_changes_between_members_as_percent_of_their_mean_size": 18.1}, "CCSD(T) on a cluster against r²SCAN+rVV10": {"on_each_member's_sign": {"agree": 2, "disagree": 0, "too_close_to_tell": 1}, "on_each_pair's_order": {"agree": 3, "disagree": 0}, "mean_difference": 0.0233, "mean_absolute_difference_as_percent_of_the_mean_size": 8.0, "mean_absolute_difference_in_changes_between_members_as_percent_of_their_mean_size": 7.2}}}]}